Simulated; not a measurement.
{"formula": "TiCoNi2", "space_group": "P4/mmm", "property": "relaxed structure and formation energy", "method": {"name": "r²SCAN", "program": "dft", "known_error": "On magnetic metals in our tests, it missed measured formation enthalpies by 0.08 eV per atom and volumes by 2% on average. Its competing phases and elements may have used any of our builds. Put on one zero, their energies agreed within 0.13 meV per atom in nine of ten, but about one magnetic run in fifty ended in another state."}, "notes": ["A learned potential took the relaxation's first steps, and DFT finished it. No distortion of lower symmetry was looked for, except any that an order of spins or orbitals brings, so the crystal may be unstable against one.", "The hull is built from a list of measured and predicted phases of these elements, in the same method. Most of those were relaxed by a learned potential and then loosely by DFT, which in a few left the potential's cell as it was.", "In our tests the cohesive energies of 22 transition metals missed by 0.4 eV per atom on average, and a compound carries its elements' errors in proportion.", "The states at the Fermi level are averaged over about 0.1 eV.", "The formation energy is relative to ω-Ti (lower in r²SCAN than its usual form), ferromagnetic fcc Co (lower in r²SCAN than its usual form) and ferromagnetic fcc Ni.", "r²SCAN puts the magnetic metals Cr, Fe and Co too low in energy beside many of their compounds, so one that has been made can seem unstable, most of all where that element is among its competing phases. In our tests, the formation energies of CoSb, Co₂P, Zr₂Co, HfCo₂, FeGe, FeSi and Cr₃Si lay about 0.1 to 0.2 eV per atom above measured ones, but those of Pt's alloys with Cr or Fe (CrPt₃, FePt, FePt₃ and Fe₃Pt) lay about as far below.", "r²SCAN can give a metal moments that are too large, or that the real one lacks, and can choose the wrong order."], "values": {"formation_energy_eV_per_atom": -0.344, "energy_above_hull_meV_per_atom": 34, "cohesive_energy_eV_per_atom": 5.02, "band_gap_eV": 0.0, "states_at_fermi_level_per_eV_per_atom": 0.43, "unenhanced_sommerfeld_coefficient_mJ_per_K2_per_mol_of_atoms": 1.01, "density_g_per_cm3": 8.18, "volume_Å3_per_atom": 11.38, "magnetic_order": "ferromagnetic", "kind_of_order_is_decided_in_this_method": true, "net_moment_μB_per_formula_unit": 0.84, "dimensions_of_bonding": 3, "is_polar": false, "nearest_neighbours_Å": {"Ni–Ni": 2.49, "Ti–Co": 2.49}, "neighbours": {"Ti": "4 Co at 2.49 Å and 8 Ni at 2.54 Å [cuboctahedron]", "Co": "4 Ti at 2.49 Å and 8 Ni at 2.54 Å [cuboctahedron]", "Ni": "4 Ni at 2.49 Å, 4 Ti at 2.54 Å and 4 Co at 2.54 Å [cuboctahedron]"}, "shortest_distances_of_other_pairs_Å": {"Ti–Ti": 3.52, "Co–Co": 3.52}, "lowest_mixture_of_other_formulas": [{"formula": "TiNi3", "space_group": "P6_3/mmc", "share_of_atoms": 0.667, "formation_energy_eV_per_atom": -0.465, "structure_is_from": "the Materials Project"}, {"formula": "TiCo", "space_group": "Pm-3m", "share_of_atoms": 0.167, "formation_energy_eV_per_atom": -0.408, "structure_is_from": "the Materials Project"}, {"formula": "Co", "share_of_atoms": 0.167}], "energy_above_that_mixture_meV_per_atom": 34}, "structure": {"cell": {"a": 3.524, "c": 3.665}, "sites": [["Ti", "1a", 0, 0, 0], ["Co", "1c", 0.5, 0.5, 0], ["Ni", "2e", 0, 0.5, 0.5]], "relaxed_in": "r²SCAN", "before_relaxation": {"source": "a calculated one from the Alexandria database", "space_group": "P4/mmm", "cell": {"a": 3.555, "c": 3.695}, "sites": [["Ti", "1a", 0, 0, 0], ["Co", "1c", 0.5, 0.5, 0], ["Ni", "2e", 0, 0.5, 0.5]]}}, "notes_on_the_results": {"notes": ["Another structure of this formula, one from the Materials Project in space group Amm2, lies 1 meV per atom below the crystal, which counts as a tie, and has nearly the same volume."]}, "run_times": {"relaxation_and_ground_state": ["The learned potential PET-OMat, first guess at the structure, which DFT may not use (4 atoms): 13 s on 4 vCPUs (Intel Xeon).", "r²SCAN single point, 2 runs (4 atoms, spin-polarised): 7 s (200 k-points) and 12 s (686 k-points, light settings) on 4 vCPUs (AMD EPYC).", "r²SCAN relaxation (4 atoms, 810 k-points, spin-polarised, 5 steps): 12 s on 4 vCPUs (AMD EPYC).", "r²SCAN relaxation, 5 runs (spin-polarised): from 11 s (8 atoms, 432 k-points, 4 steps) to 19 s (16 atoms, 256 k-points, 5 steps) on 16 vCPUs (AMD EPYC), summing to 74 s.", "r²SCAN single point, 13 runs: from 5 s (4 atoms, 686 k-points, light settings) to 31 s (8 atoms, 968 k-points, spin-polarised) on 4 vCPUs, summing to 3.0 min.", "r²SCAN single point (16 atoms, 1,176 k-points, spin-polarised): 56 s on 16 vCPUs (AMD EPYC).", "r²SCAN single point with band energies (4 atoms, 4,704 k-points, bands at 410 k-points, spin-polarised): 14 s on 16 vCPUs (AMD EPYC).", "Together these used 53 vCPU-minutes."]}}